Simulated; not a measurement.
{"formula": "Ca3NiIn3Si2", "space_group": "P-62m", "property": "electric field gradients and quadrupole couplings", "method": {"name": "r²SCAN", "program": "our DFT code", "known_error": "In our tests on 74 crystals, 83 quadrupole couplings of various elements lay typically 10% from the measured ones, and within 25% four times in five, though small ones can be far off."}, "notes": ["The gradients are for atoms at rest. Vzz is the tensor's principal value of largest size. A coupling is the size of eQVzz/h, for the isotope's tabulated quadrupole moment Q (Stone, IAEA, INDC(NDS)-0833, 2021).", "Spin–orbit coupling is left out, which can move the gradients at and beside In. In our tests it moved some heavy elements' by next to nothing, and Bi's in Bi₂Se₃ by over half.", "The gradient at Ni is less sure than the known error says. In our repeats of gradients over 0.3 × 10²¹ V/m² that passed our other checks, our DFT code's and VASP's sizes differed by over a quarter at 17 of 48 sites of Ni and 12 of 44 of Ir, against 4% of all others."], "caution": "Some of these results are doubtful; see the notes after them.", "structure": {"cell": {"a": 7.253, "c": 4.337}, "sites": [["Ca", "3f", 0.4132, 0, 0], ["Ni", "1a", 0, 0, 0], ["In", "3g", 0.7569, 0, 0.5], ["Si", "2d", "1/3", "2/3", 0.5]], "relaxed_in": "r²SCAN", "starting_structure": "a guess, made by putting other elements into a known structure and scaling its cell"}, "values": {"sites": {"Ca": {"Vzz_1e21_V_per_m2": -0.9, "asymmetry": 0.09, "isotope": "43Ca", "quadrupole_coupling_size_MHz": 0.892, "highest_NQR_line_MHz": 0.191}, "Ni": {"Vzz_1e21_V_per_m2": 5.17, "asymmetry": 0.0, "isotope": "61Ni", "quadrupole_coupling_size_MHz": 20.2, "highest_NQR_line_MHz": 10.1}, "In": {"Vzz_1e21_V_per_m2": -8.53, "asymmetry": 0.19, "Vzz_axis": "along c", "isotope": "115In", "quadrupole_coupling_size_MHz": 159, "highest_NQR_line_MHz": 26.4}, "Si": {"Vzz_1e21_V_per_m2": -5.5, "asymmetry": 0.0}}}, "ground_state": {"method": "r²SCAN", "program": "our DFT code", "energy_above_hull_meV_per_atom": 135, "magnetic_order": "none"}, "notes_on_the_results": {"notes": ["By Löwdin's projections, In's p orbital along the axis of Vzz holds 0.92 electrons, and the two across it 0.69 each on average. These counts move charge from anions to cations, so they compare only between sites with like neighbours, and to about 0.03 electron. In our tests such counts followed large changes of a gradient, but not always those of about 10%.", "At Ca, Ni and Si, a coarser mesh of k-points may change the gradient by up to a quarter, or by 0.04 × 10²¹ V/m² where it is small."]}, "run_times": {"this_property": ["Our DFT code, r²SCAN single point with electric field gradients (9 atoms, 2,736 k-points): 23 s on 16 vCPUs (AMD EPYC).", "Our DFT code, r²SCAN single point with electric field gradients (9 atoms, 1,215 k-points): 23 s on 4 vCPUs (AMD EPYC).", "Our DFT code, r²SCAN single point (9 atoms, 588 k-points): 30 s on 4 vCPUs (AMD EPYC).", "Together these used 9.7 vCPU-minutes."]}}